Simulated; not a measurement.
{"formula": "Rh2NbIn", "space_group": "I4/mmm", "property": "Bader charges", "method": {"name": "r²SCAN, with Bader's analysis of the density", "program": "our DFT code", "known_error": "In our tests on over 100 crystals, our DFT code's and VASP's mean charges of an element differed by 0.01 e in the median, and by about 0.3 e at most, in perchlorates, where our DFT code's match a calculation with all the electrons."}, "notes": ["A Bader charge is not an oxidation state: in a salt it's usually smaller, and in an alloy it also counts how the atoms share the space.", "Our own script averages the atoms' charges, and gives any maximum of the density on a bond between two like atoms of a non-metal or metalloid to those atoms.", "Electrons between the atoms, as in an electride, count as an atom's unless the density has a maximum there."], "values": {"mean_charges_e": {"Rh": -0.85, "Nb": 1.31, "In": 0.39}, "mean_basin_volumes_Å3": {"Rh": 17.8, "Nb": 13.4, "In": 15.2}}, "structure": {"cell": {"a": 4.156, "c": 7.426}, "sites": [["Rh", "4d", 0, 0.5, 0.25], ["Nb", "2a", 0, 0, 0], ["In", "2b", 0, 0, 0.5]], "relaxed_in": "r²SCAN", "starting_structure": "a calculated one from the Open Quantum Materials Database"}, "ground_state": {"method": "r²SCAN", "program": "our DFT code", "energy_above_hull_meV_per_atom": 0, "magnetic_order": "none"}, "run_times": {"this_property": ["Our DFT code, r²SCAN single point with Bader charges (4 atoms, 3,456 k-points): 21 s on 4 vCPUs (AMD EPYC)."]}}